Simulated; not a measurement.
{"formula": "Zr23S32", "space_group": "P1", "property": "surface energy and work function", "of": {"face": "(0 1 0)", "terminations": ["S (out of Zr6S8), with Zr4S6 (out of Zr5S8) at 1.86 Å and S at 3.52 Å beneath it as cut", "ZrS2 (out of Zr5S8), with Zr6S7 (out of Zr6S8) at 1.90 Å and S at 3.54 Å beneath it as cut"]}, "method": {"name": "r²SCAN on a slab", "program": "dft", "known_error": "In our r²SCAN tests, work functions were 0.2 eV too low on average and up to 0.7 (37 faces of 16 crystals), and five elements' mean surface energies within 21% of measurement; compounds' are untested."}, "notes": ["The surface stress is rough: in our test on one face of a metal, it went from 0.8 to 1.9 N/m with the mesh and the thickness.", "The cut isn't flat, but goes round some atoms.", "The cut breaks 13.1 Zr–S (2.48 to 2.69 Å) and 0.7 Zr–Zr (3.45 Å) bonds per nm², for the two new faces together.", "The slab's two sides differ, so its energy and stress are their means, and any pair of numbers is in the order of the terminations.", "The slab is bare and stoichiometric. A learned potential (PET-OMat) chose its cut and starting positions, from which r²SCAN relaxed it, with its middle held. A reconstruction may have been missed, and no other thickness was tried."], "caution": "The crystal's structure or ground state is in some doubt; see the notes after the results.", "values": {"mean_surface_energy_J_per_m2": 0.85, "work_function_eV": [4.53, 3.79], "mean_tensile_surface_stress_averaged_over_directions_N_per_m": 0.4, "outer_atoms_move_out_from_slab_middle_A": [{"S": -0.15}, {"S": 0.06, "Zr": -0.39}]}, "structure": {"cell": {"a": 7.309, "b": 7.325, "c": 20.822, "alpha": 89.9, "beta": 90.27, "gamma": 90.64}, "sites": [["Zr", "1a", 0, 0, 0], ["Zr", "1a", 0.056, 0.4905, -0.0084], ["Zr", "1a", 0.0212, 0.9917, 0.2398], ["Zr", "1a", 0.0232, 0.4699, 0.5052], ["Zr", "1a", 0.0108, 0.9883, 0.499], ["Zr", "1a", 0.0337, 0.4809, 0.2435], ["Zr", "1a", 0.0391, 0.4952, 0.749], ["Zr", "1a", 0.2619, 0.2396, 0.1272], ["Zr", "1a", 0.2528, 0.2456, 0.6163], ["Zr", "1a", 0.2829, 0.7346, 0.872], ["Zr", "1a", 0.2924, 0.7278, 0.3696], ["Zr", "1a", 0.2823, 0.2558, 0.3664], ["Zr", "1a", 0.5209, 0.9778, 0.7512], ["Zr", "1a", 0.5119, 0.5068, 0.752], ["Zr", "1a", 0.5541, 0.9899, 0.9934], ["Zr", "1a", 0.547, 0.9878, 0.5028], ["Zr", "1a", 0.4952, 0.502, 0.9915], ["Zr", "1a", 0.7652, 0.7416, 0.371], ["Zr", "1a", 0.7814, 0.245, 0.6187], ["Zr", "1a", 0.7889, 0.2263, 0.8765], ["Zr", "1a", 0.7811, 0.7549, 0.1265], ["Zr", "1a", 0.7728, 0.7603, 0.6146], ["Zr", "1a", 0.7983, 0.2146, 0.1203], ["S", "1a", 0.0254, 0.4929, 0.8709], ["S", "1a", 0.0264, 0.9895, 0.8768], ["S", "1a", 0.0263, 0.9903, 0.6233], ["S", "1a", 0.0272, 0.5113, 0.6256], ["S", "1a", 0.0314, 0.4996, 0.1198], ["S", "1a", 0.052, 0.9656, 0.1214], ["S", "1a", 0.2736, 0.2399, 0.7443], ["S", "1a", 0.2696, 0.7409, 0.2492], ["S", "1a", 0.2626, 0.7547, 0.7455], ["S", "1a", 0.2728, 0.7645, -0.0007], ["S", "1a", 0.2816, 0.2258, 0.9969], ["S", "1a", 0.269, 0.7428, 0.4954], ["S", "1a", 0.2831, 0.2356, 0.493], ["S", "1a", 0.2907, 0.2362, 0.2471], ["S", "1a", 0.5126, 0.9954, 0.6255], ["S", "1a", 0.5242, 0.9886, 0.119], ["S", "1a", 0.5362, 0.4798, 0.1171], ["S", "1a", 0.5238, 0.4921, 0.6245], ["S", "1a", 0.53, 0.4883, 0.8716], ["S", "1a", 0.5256, 0.9931, 0.8715], ["S", "1a", 0.5335, 0.4853, 0.3708], ["S", "1a", 0.5286, -0.0064, 0.3748], ["S", "1a", 0.771, 0.7344, 0.2479], ["S", "1a", 0.7685, 0.719, 0.4935], ["S", "1a", 0.7686, 0.2448, 0.4947], ["S", "1a", 0.773, 0.2678, -0.0016], ["S", "1a", 0.7779, 0.7239, 0.9964], ["S", "1a", 0.7824, 0.24, 0.2435], ["S", "1a", 0.777, 0.7448, 0.7437], ["S", "1a", 0.7723, 0.2445, 0.7471], ["S", "1a", 1.021, 0.4872, 0.3723], ["S", "1a", 1.0305, -0.0104, 0.3704]], "relaxed_in": "r²SCAN", "starting_structure": "a calculated one from the Materials Project", "slab": {"atoms": 110, "thickness_A": 14.6, "surface_cell": {"a": 7.31, "b": 20.82, "gamma": 89.7}}}, "ground_state": {"method": "r²SCAN", "program": "dft", "energy_above_hull_meV_per_atom": 58, "magnetic_order": "none"}, "notes_on_the_results": {"notes": ["The remaining notes are on the crystal's structure and ground state.", "The crystal's relaxation moved far from the starting structure."]}, "run_times": {"this_property": ["The learned potential PET-OMat, first guess at the structure, which DFT may not use (55 atoms): 11 s on 4 vCPUs (Intel Xeon).", "The learned potential PET-OMat, screening and relaxations of candidate slabs, 4 runs: from 79 s (at most 112 atoms, 1 face) to 8.1 min (at most 112 atoms, 13 faces) on 16 vCPUs, summing to 12 min.", "r²SCAN relaxation in a fixed cell (55 atoms, 25 k-points, cell with vacuum, 8 steps): 7 s on one H100 GPU.", "r²SCAN relaxation in a fixed cell, 3 runs (cell with vacuum): from 1.9 min (55 atoms, 25 k-points, 7 steps) to 9.8 min (110 atoms, 10 k-points, 7 steps) on 16 vCPUs (Intel Xeon), summing to 17 min.", "r²SCAN single point, 7 runs: from 79 s (55 atoms, 64 k-points, cell with vacuum) to 9.6 min (55 atoms, 216 k-points) on 16 vCPUs, summing to 42 min.", "Together these used 19 vCPU-hours and 7 s of an H100.", "These runs were for 4 cuts of its faces together."]}}